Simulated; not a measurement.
{"material": "amorphous Al₅₀Ti₂₇Ta₁₇Hf₆ oxide", "family": "amorphous high-κ oxides", "design": {"base": "Al", "second": "Hf", "second_percent": 6, "third": "Ti", "third_percent": 27, "fourth": "Ta", "fourth_percent": 17, "nitrogen": 0}, "nominal_atomic_percent": {"Al": 17.64, "Hf": 2.12, "O": 64.73, "Ta": 6.0, "Ti": 9.52}, "method": "The learned potential PET-MAD-S 1.6 cooled 6 melts of about 102 atoms (starting temperature 3200 to 3500 K) at 71 to 77 K/ps, with its pressure corrected to DFT's, to 45% of their starting temperature, and then to 300 K in a few ps. r²SCAN+rVV10 then relaxed each glass's atoms and volume at 0 K. Springs kept the hot anions from pairing. So fast a quench leaves more disorder than a real glass has, and the composition may really crystallise or unmix. VASP then calculated the cells in r²SCAN+rVV10 at one k-point, without spin. A cell counts as relaxed if no force is over 0.15 eV/Å. A learned potential proposes how the ions follow a strain or a field, and directions in which it slides are pinned. That can leave one cell's modulus a fifth too high. The moduli are Voigt's averages, an upper bound. Neighbours are counted within 1.32 times the cation's usual distance to its three nearest anions, and their means are over the cations. The mean bond length averages each kind of bond's median. The formation energy is from the elements' crystals and molecules, whose runs had their own cutoff and k-meshes, with no correction. The electrons' responses are plain r²SCAN's. The spectrum is of independent electrons on a finer mesh, with the empty bands raised by HSE06's shift. Tauc's line is fitted where α is 30,000 to 200,000 per cm, and no gap is given where it ends well below the cells' lowest transitions. The index is at 633 nm, from ε∞ in a finite field, with that spectrum's dispersion.", "check_against_measurements": {"summary": "Against measurements on dense films and bulk glasses of oxides and oxynitrides, this method's mean error, and its root-mean-square error in a change, were: density 1% low and 5% (45 cases); Young's modulus 18% low and 21% (29 cases); index 1% high and 3% (34 cases); dielectric constant κ 3% low and 37% (76 cases); Tauc gap 13% low and 23% (31 cases, and 1 with no value). Over amorphous materials of all sorts, they were 1% high and 2% for 50 bond lengths, and 1% high and 13% for 53 coordination numbers. No formation energy or thermal conductivity was compared.", "properties": {"density": {"bar": "met", "least_change_taken_as_resolved": "12%"}, "Young's modulus": {"bar": "missed, with an error in a change of 21% (23% among films), against a bar of 11% and 64% for predicting no change", "least_change_taken_as_resolved": "26%"}, "refractive index": {"bar": "missed, with an error in a change of 4.1% among films, against a bar of 3.5% and 19% for predicting no change", "least_change_taken_as_resolved": "7%"}, "dielectric constant κ": {"bar": "missed, with an error in a change of 37% (45% among films), against a bar of 15% and 90% for predicting no change", "least_change_taken_as_resolved": "57%"}, "Tauc gap": {"bar": "missed, with an error in a change of 23%, against a bar of 9% and 39% for predicting no change", "least_change_taken_as_resolved": "26%"}, "mean bond length": {"bar": "missed, with an error in a change of 2.7% among films, against a bar of 2% and 22% for predicting no change", "least_change_taken_as_resolved": "4%"}, "mean coordination number": {"bar": "missed, with an error in a change of 13% (15% among films), against a bar of 10% and 69% for predicting no change", "least_change_taken_as_resolved": "17%"}}}, "density_g_per_cm3": {"mean": 4.851, "standard_error": 0.063, "cells": 6}, "youngs_modulus_gpa": {"mean": 131.739, "standard_error": 6.958, "cells": 5}, "refractive_index": {"mean": 2.002, "standard_error": 0.012, "cells": 4}, "static_dielectric_constant": {"mean": 13.997, "standard_error": 0.576, "cells": 4}, "tauc_gap_ev": {"mean": 4.33, "standard_error": 0.049, "cells": 4}, "mean_coordination": {"mean": 5.149, "standard_error": 0.052, "cells": 6}, "mean_bond_length_angstrom": {"mean": 1.899, "standard_error": 0.004, "cells": 6}, "formation_energy_ev_per_atom": {"mean": -3.225, "standard_error": 0.005, "cells": 6}, "reuss_lower_bound_on_youngs_modulus_gpa": 123.666, "neighbours": {"Al": {"O": {"number": 4.602, "median_distance_angstrom": 1.807}}, "Hf": {"O": {"number": 6.462, "median_distance_angstrom": 2.11}}, "O": {"Al": {"number": 1.261, "median_distance_angstrom": 1.807}, "Hf": {"number": 0.213, "median_distance_angstrom": 2.11}, "Ta": {"number": 0.548, "median_distance_angstrom": 1.997}, "Ti": {"number": 0.787, "median_distance_angstrom": 1.921}}, "Ta": {"O": {"number": 6.0, "median_distance_angstrom": 1.997}}, "Ti": {"O": {"number": 5.345, "median_distance_angstrom": 1.921}}}, "spectrum": {"note": "Near and below the gap it includes the defect states that so fast a quench leaves.", "photon_energy_ev": [3.3, 3.8, 4.3, 4.8, 5.3, 5.8, 6.3, 6.8, 7.3], "epsilon_2": [0.0, 0.0, 0.025, 0.373, 1.369, 2.486, 3.141, 3.46, 3.582]}, "notes_on_the_results": {"remarks": ["Cell 5 gave no elastic constants. They came out unstable, which this method's noise can cause.", "HSE06's highest filled and lowest empty levels at Γ, which may be a defect's, lie 4.56, 3.82, 4.19, 4.06 eV apart in the cells. It puts the six levels on each side of the gap 1.25 eV further apart, on average, than r²SCAN does.", "Tauc's line is fitted to the cells' mean r²SCAN spectrum of independent electrons, raised by that much, where α is 30,000 to 200,000 cm⁻¹. α first reaches 10,000 cm⁻¹ at 4.60 eV and 100,000 cm⁻¹ at 5.15 eV.", "The cells' own indices are 2.015, 1.973, 2.026, 1.992, and those cells' mean density is 4.928 g/cm³."]}, "run_times": ["melt and quench on the learned potential PET-MAD-S 1.6 (with VASP's single points, to correct its pressure), 6 runs (99 to 102 atoms): 6,152 to 9,066 s each on 4 vCPUs (AMD EPYC).", "r²SCAN+rVV10 relaxation in VASP, 6 runs (99 to 102 atoms): 182 to 917 s each on 16 vCPUs (AMD EPYC, Intel Xeon).", "r²SCAN response to a field in VASP, 4 runs (99 to 102 atoms): 1,060 to 1,883 s each on 16 vCPUs (AMD EPYC).", "r²SCAN+rVV10 force constants in VASP, 4 runs (99 to 102 atoms): 555 to 1,122 s each on 16 vCPUs (AMD EPYC, Intel Xeon).", "r²SCAN+rVV10 elastic constants in VASP, 5 runs (99 to 102 atoms): 892 to 1,820 s each on 16 vCPUs (AMD EPYC, Intel Xeon).", "HSE06 levels in VASP, 4 runs (99 to 102 atoms): 200 to 237 s each on 16 vCPUs (AMD EPYC).", "r²SCAN optical spectrum in VASP, 4 runs (99 to 102 atoms): 458 to 896 s each on 16 vCPUs (AMD EPYC).", "r²SCAN+rVV10 elastic constants in VASP, with no result: 804 s on 16 vCPUs (Intel Xeon)."]}